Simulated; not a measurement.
{"series": "Be in place of Ga at the dislocations of GaAs", "what_changes": "the dislocation", "about": "These values are gathered from the members' own records, and the series may have further members that aren't given here. A pair of members is compared in the methods that have both. The methods disagree on it if two put it in opposite orders, each by more than any stated margin, and it's otherwise too close to tell if one is within that margin. Signs are counted likewise. A percentage is null where the mean size is within the margin. Agreement between methods doesn't show that they're right.", "quantities": [{"quantity": "the binding energy at the best place found, with the Fermi level at mid-gap unless a note says otherwise, in eV (positive for attraction)", "methods_and_checks": ["Plane-wave PAW DFT, on periodic arrays of dislocations 1 to 4 nm apart. r²SCAN relaxed the structures, and the other methods are single points. This kind of calculation missed its small check against measurements. In Si, r²SCAN binds neutral O 44% and neutral B 90% more strongly than measured, and neutral Au 53% more weakly, though measurements average over sites. A weaker check of sites, mostly against images of nitride alloys, passed with 9 of 10: in eight cases in GaN, AlN and diamond (four from one experiment) r²SCAN puts the solute on the observed side of the core, as its size alone would, and in GaN it picks the dislocation that gathers more Al, but not the one that gathers more Mg. Binding energies in other hosts, and the charge levels, are unchecked."], "members": [{"member": "30° Shockley partial (As core)", "note": "Its charge is −1 at the core and −1 in the perfect crystal. Its record lists doubts."}, {"member": "30° Shockley partial (Ga core)", "note": "Its charge is +1 at the core and −1 in the perfect crystal. Its record lists doubts.", "HSE06": 0.2}, {"member": "90° Shockley partial (As core; double period)", "note": "Its charge is −1 at the core and −1 in the perfect crystal. Its record lists doubts.", "r²SCAN": 0.39, "HSE06": 0.41, "dielectric-dependent r²SCAN hybrid": 0.42}, {"member": "90° Shockley partial (Ga core; double period)", "note": "Its charge is +1 at the core and −1 in the perfect crystal. Its record lists doubts.", "r²SCAN": 0.11, "HSE06": 0.17, "dielectric-dependent r²SCAN hybrid": 0.15}, {"member": "Frank partial of vacancy type (As core)", "note": "Its charge is +1 at the core and −1 in the perfect crystal. Its Fermi level is 58% of the way up the gap. Its record lists doubts.", "r²SCAN": 0.36, "HSE06": 0.39, "dielectric-dependent r²SCAN hybrid": 0.32}, {"member": "Frank partial of vacancy type (Ga core)", "note": "Its charge is −1 at the core and −1 in the perfect crystal. Its record lists doubts.", "r²SCAN": 0.13, "dielectric-dependent r²SCAN hybrid": 0.15}, {"member": "Lomer edge dislocation (As core)", "note": "Its charge is −1 at the core and −1 in the perfect crystal. Its Fermi level is 47% of the way up the gap. In r²SCAN the clean cell would itself take up charge at that Fermi level, so the neutral line isn't the true reference there. Its record lists other doubts."}, {"member": "Lomer edge dislocation (Ga core)", "note": "Its charge is −1 at the core and −1 in the perfect crystal. Its Fermi level is 47% of the way up the gap. In r²SCAN the clean cell would itself take up charge at that Fermi level, so the neutral line isn't the true reference there. Its record lists other doubts.", "r²SCAN": -0.04, "HSE06": -0.06, "dielectric-dependent r²SCAN hybrid": -0.04}, {"member": "perfect screw dislocation (glide set)", "note": "Its charge is −1 at the core and −1 in the perfect crystal.", "r²SCAN": 0.08, "HSE06": 0.07}, {"member": "perfect 60° dislocation (As core)", "note": "Its charge is −1 at the core and −1 in the perfect crystal. Its record lists doubts.", "r²SCAN": 0.06, "HSE06": 0.06, "dielectric-dependent r²SCAN hybrid": 0.06}, {"member": "perfect 60° dislocation (Ga core)", "note": "Its charge is −1 at the core and −1 in the perfect crystal. Its record lists doubts.", "r²SCAN": 0.27, "HSE06": 0.3, "dielectric-dependent r²SCAN hybrid": 0.29}]}]}